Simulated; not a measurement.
{"material": "amorphous SiO₂/largely crystalline HfO₂ with an oxide layer of La, at 10.9×10¹⁴ cations/cm²", "family": "thinner and thicker dipole layers between amorphous silica and largely crystalline hafnia", "design": {"dopant": "La", "codopant": null, "share": 50, "cations": 12}, "added_cations_1e14_per_cm2": {"La": 10.88}, "method": "Learned potentials made this structure. NEP89 quenched the two films, and PET-MAD relaxed them, and then, with every mass set to 25 u, melted the middle of the stack at 5000 K, held it at 3200 K for 4.5 ps, cooled it to 1400 K in 9 ps and then to 100 K, and relaxed it. r²SCAN at 500 eV (PAW, Γ point, dipole correction) then relaxed it for up to 12 steps, towards 0.12 eV/Å. Atoms tagged 0 stayed where the potentials put them, and those tagged 2 moved as one body. The undoped stacks' and crystalline oxides' values were calculated beforehand in the DFT code, with the same PAW files. A threshold shift is the vacuum step of a blank, which is the same stack with a layer of HfO₂, less this stack's. The blank's layer has as many cations as this one. What HSE06 adds to the blank is taken from a blank with eight. No cell was tested for whether bonds still join the silica to the hafnia.", "check_against_measurements": "At this dose the method failed its check. With La, Al and Y, mean shifts from the blank were 0.37 V off, where predicting no shift gives 0.29, though the three came out in the measured order. From the stack with no layer, which wasn't the check's zero, they were 0.20 V off. The measured values were interpolated or scaled from other doses, and the other elements and quantities are unchecked at this one. Measured with La alone, in other stacks: −55 mV for each 10¹⁴/cm² (Suarez-Segovia et al., IEEE Electron Device Letters), and −0.35 V from a cap of unknown dose (Sato et al., VLSI Symposium 2008).", "limits": "There is no silicon channel, gate metal or fixed charge, and the layer was put at the interface by hand. The potentials have no explicit long-range electrostatics. PET-MAD's energies favour large dipoles more than r²SCAN's do, so it probably exaggerates differences between layers. The slab's free faces can set its gap. The melt's height is fixed by an assumed volume for each oxide, which the added thickness mostly repeats.", "note": "This is one small glass. Its step scatters from glass to glass by 0.6 to 1.2 V, depending on the layer, so only the mean of many is a prediction. A state's shares are as the DFT code divides it among the atoms, and another division would give other shares.", "zero_of_the_shifts": "The blank only adds HfO₂ to HfO₂, which should shift nothing, yet its vacuum step lies 0.41 ± 0.05 V from that of the stack with no layer, for an unknown cause. So the zero of these shifts is unsure by about that much, and those from the blank were mostly more negative than the measured ones.", "threshold_shift_of_all_cells_V": {"mean": -0.911, "standard_error": 0.063, "cells": 128, "mean_from_the_stack_with_no_layer": -0.501}, "r2SCAN": {"vacuum_step_hafnia_less_silica_eV": -0.445, "slab_gap_eV": 4.16, "highest_filled_state_shares": {"O": 0.95, "Si": 0.0, "Hf": 0.04, "La": 0.01}, "lowest_empty_state_shares": {"O": 0.5, "Si": 0.13, "Hf": 0.04, "La": 0.33}, "threshold_shift_V": -1.008, "largest_force_left_eV_per_angstrom": 0.122, "dopants": {"La": {"effective_coordination_number": 5.59, "oxygen_bond_angstrom": 2.426, "share_of_its_oxygens_on_Si": 0.44, "share_of_its_oxygens_on_Hf": 0.61}}, "Si_O_Si_bridges": 39, "oxygens_on_one_Si": 18, "O_O_bonds": 0}, "structure_from_the_learned_potentials": {"cell_angstrom": [10.5, 10.5, 31.0], "elements": "O Si O Si O O Si Si O Si O Si O O O O Si O O O O Si Si O O O Si O O O O O Si O O O O Si O O O O Si O O Si Si Si O O O Si O O Si O O O O O O Si Si O O O O O Si Si Si Si O O O O O Hf O Hf O Hf O O O O Hf O O O Hf O O O Hf Hf O O O O O Hf O O O Hf O O O O O Hf Hf Hf Hf Hf Hf O O Hf O O O O Hf Hf O Hf O O Hf O Hf O O O O Hf Hf Hf O O O O La O O O La O La O La La La O O La O La La O O O O O La O O O O La La O", "tags": "110001111000001110101000011001101010100010010100000011001001111111111100121211121111221212211211111221221222122112122122212212122222111122121211111111111111111111111111111111", "positions_angstrom": [[3.731, 8.866, 10.82], [5.88, 0.857, 10.109], [5.775, 4.204, 5.689], [0.482, 7.724, 6.332], [7.397, 4.171, 7.699], [2.735, 3.501, 10.063], [6.647, 7.802, 18.041], [5.082, 0.259, 13.13], [6.474, 4.166, 16.023], [7.151, 4.893, 6.252], [1.87, 5.605, 8.567], [2.647, 4.184, 8.578], [4.549, 8.046, 6.59], [10.038, 4.964, 7.563], [6.594, 2.288, 9.708], [7.907, 7.565, 12.968], [7.333, 7.052, 11.546], [0.224, 9.252, 5.788], [8.098, 5.574, 11.404], [6.677, 8.81, 7.703], [5.375, 0.824, 11.628], [1.114, 0.074, 6.24], [10.056, 5.0, 5.932], [2.691, 8.866, 8.493], [0.391, 0.531, 7.608], [4.426, 4.094, 14.154], [3.932, 2.586, 13.893], [0.072, 7.45, 7.908], [1.223, 1.496, 5.459], [10.301, 6.274, 10.065], [8.859, 2.384, 12.32], [8.544, 4.627, 5.428], [3.363, 9.953, 9.709], [0.797, 4.043, 5.452], [3.332, 2.437, 12.358], [3.434, 2.932, 5.743], [7.021, 10.263, 9.975], [5.918, 7.465, 7.221], [4.088, 4.281, 7.842], [10.306, 6.548, 5.45], [9.795, 7.516, 15.332], [8.363, 1.619, 7.793], [0.286, 5.98, 8.588], [3.451, 7.912, 15.954], [2.669, 10.062, 6.294], [1.436, 6.413, 12.998], [9.507, 0.617, 8.416], [7.537, 9.067, 9.048], [5.611, 6.534, 8.513], [2.092, 7.518, 6.28], [8.942, 9.605, 8.52], [4.738, 3.371, 6.646], [9.924, 3.859, 10.494], [9.779, 1.257, 9.904], [7.131, 2.637, 8.183], [1.788, 3.089, 7.705], [0.922, 2.157, 11.707], [5.706, 2.26, 7.416], [6.842, 6.506, 6.284], [6.026, 9.562, 13.627], [4.651, 0.305, 9.155], [9.871, 2.344, 11.108], [5.135, 4.866, 15.419], [5.262, 1.633, 14.022], [2.802, 2.141, 14.945], [7.678, 7.845, 10.131], [3.59, 10.177, 13.423], [2.479, 0.724, 10.314], [2.417, 2.2, 11.042], [9.667, 5.303, 11.185], [1.808, 2.898, 6.068], [3.081, 8.616, 6.928], [2.126, 0.254, 18.276], [2.055, 9.019, 25.568], [7.292, 5.023, 19.835], [5.555, 9.017, 25.564], [3.92, 10.479, 20.034], [1.808, 4.316, 20.004], [8.843, 9.993, 18.184], [3.806, 2.62, 25.13], [2.058, 5.326, 21.894], [3.827, 1.437, 21.44], [8.885, 7.938, 21.533], [7.675, 2.527, 18.595], [3.808, 4.089, 23.739], [7.307, 4.088, 23.748], [7.109, 0.734, 17.897], [2.064, 6.576, 25.513], [0.291, 5.582, 19.911], [0.305, 4.092, 23.752], [7.304, 2.615, 25.135], [3.439, 5.428, 19.557], [7.231, 0.199, 20.022], [9.054, 6.575, 25.52], [3.79, 6.506, 21.444], [0.327, 1.519, 21.464], [3.173, 8.346, 18.745], [5.505, 0.232, 21.958], [9.506, 0.194, 13.838], [2.059, 3.768, 25.56], [7.309, 1.363, 23.549], [1.973, 9.47, 20.002], [3.813, 6.618, 23.554], [0.298, 1.366, 23.554], [5.12, 2.681, 20.594], [5.558, 5.207, 24.036], [0.303, 9.338, 23.754], [7.308, 6.616, 23.558], [9.447, 4.412, 16.181], [3.804, 9.338, 23.748], [9.053, 3.767, 25.568], [3.472, 6.748, 17.631], [1.217, 7.662, 15.583], [3.806, 7.869, 25.141], [5.625, 9.515, 20.316], [0.305, 7.871, 25.148], [9.055, 5.208, 24.044], [2.127, 2.617, 21.052], [5.556, 1.324, 25.5], [7.305, 7.868, 25.144], [3.804, 1.363, 23.548], [9.664, 2.898, 20.706], [7.307, 9.335, 23.75], [5.557, 6.574, 25.514], [0.192, 6.891, 21.425], [0.304, 2.62, 25.138], [5.502, 6.659, 18.113], [5.556, 10.451, 24.031], [0.307, 6.618, 23.562], [9.053, 9.019, 25.572], [2.054, 10.455, 24.037], [5.553, 3.766, 25.561], [7.318, 6.438, 21.305], [2.242, 7.846, 21.352], [1.065, 3.431, 18.341], [9.028, 5.485, 21.954], [2.053, 1.328, 25.505], [9.054, 10.455, 24.038], [9.055, 9.491, 20.177], [2.058, 5.208, 24.038], [5.892, 9.323, 18.079], [9.051, 1.325, 25.511], [0.238, 0.302, 19.896], [5.546, 5.402, 21.938], [4.042, 6.719, 10.074], [5.718, 6.856, 11.662], [2.706, 6.252, 12.029], [0.247, 8.325, 19.88], [8.123, 5.954, 15.094], [2.045, 0.151, 21.847], [5.554, 3.833, 18.493], [1.683, 5.791, 14.489], [9.223, 4.355, 18.626], [3.759, 10.262, 16.964], [8.162, 9.214, 14.692], [5.604, 6.286, 14.81], [0.189, 2.025, 15.452], [7.41, 2.284, 21.314], [7.77, 0.74, 16.036], [4.289, 7.774, 13.496], [8.56, 2.309, 14.588], [4.007, 4.865, 16.636], [7.538, 7.597, 16.739], [1.46, 8.007, 13.484], [5.259, 1.495, 17.66], [1.275, 9.692, 15.885], [1.42, 4.011, 16.018], [5.372, 7.811, 21.241], [1.557, 6.339, 17.123], [7.376, 7.921, 19.542], [9.145, 0.293, 21.876], [1.235, 0.404, 13.846], [0.136, 0.725, 17.431], [0.027, 5.67, 12.528]]}, "structure_after_r2SCAN": {"cell_angstrom": [10.5, 10.5, 31.0], "elements": "O Si O Si O O Si Si O Si O Si O O O O Si O O O O Si Si O O O Si O O O O O Si O O O O Si O O O O Si O O Si Si Si O O O Si O O Si O O O O O O Si Si O O O O O Si Si Si Si O O O O O Hf O Hf O Hf O O O O Hf O O O Hf O O O Hf Hf O O O O O Hf O O O Hf O O O O O Hf Hf Hf Hf Hf Hf O O Hf O O O O Hf Hf O Hf O O Hf O Hf O O O O Hf Hf Hf O O O O La O O O La O La O La La La O O La O La La O O O O O La O O O O La La O", "tags": "110001111000001110101000011001101010100010010100000011001001111111111100121211121111221212211211111221221222122112122122212212122222111122121211111111111111111111111111111111", "positions_angstrom": [[3.7, 8.904, 10.837], [5.854, 0.851, 10.089], [5.775, 4.204, 5.689], [0.482, 7.724, 6.332], [7.397, 4.171, 7.699], [2.761, 3.486, 10.049], [6.479, 7.748, 17.617], [5.094, 0.199, 13.099], [6.305, 4.112, 15.787], [7.151, 4.893, 6.252], [1.87, 5.605, 8.567], [2.647, 4.184, 8.578], [4.549, 8.046, 6.59], [10.038, 4.964, 7.563], [6.584, 2.279, 9.699], [7.882, 7.462, 12.836], [7.283, 6.978, 11.426], [0.224, 9.252, 5.788], [8.033, 5.5, 11.239], [6.677, 8.81, 7.703], [5.328, 0.801, 11.6], [1.114, 0.074, 6.24], [10.056, 5.0, 5.932], [2.691, 8.866, 8.493], [0.391, 0.531, 7.608], [4.254, 4.016, 13.986], [3.872, 2.467, 13.863], [0.072, 7.45, 7.908], [1.223, 1.496, 5.459], [10.275, 6.314, 10.047], [8.768, 2.654, 12.132], [8.544, 4.627, 5.428], [3.332, 9.967, 9.708], [0.797, 4.043, 5.452], [3.216, 2.269, 12.36], [3.434, 2.932, 5.743], [6.982, 10.246, 9.966], [5.918, 7.465, 7.221], [4.088, 4.281, 7.842], [10.306, 6.548, 5.45], [9.732, 7.279, 15.074], [8.363, 1.619, 7.793], [0.286, 5.98, 8.588], [3.301, 7.976, 15.834], [2.669, 10.062, 6.294], [1.379, 6.349, 12.828], [9.507, 0.617, 8.416], [7.537, 9.067, 9.048], [5.611, 6.534, 8.513], [2.092, 7.518, 6.28], [8.942, 9.605, 8.52], [4.738, 3.371, 6.646], [9.933, 3.885, 10.245], [9.757, 1.235, 9.899], [7.131, 2.637, 8.183], [1.788, 3.089, 7.705], [0.855, 2.257, 11.612], [5.706, 2.26, 7.416], [6.842, 6.506, 6.284], [6.043, 9.496, 13.538], [4.607, 0.326, 9.139], [9.823, 2.43, 10.987], [4.966, 4.832, 15.218], [5.253, 1.586, 13.975], [2.821, 1.977, 14.979], [7.684, 7.819, 10.071], [3.607, 10.14, 13.503], [2.393, 0.715, 10.275], [2.362, 2.197, 10.993], [9.613, 5.256, 11.074], [1.808, 2.898, 6.068], [3.081, 8.616, 6.928], [1.899, -0.677, 17.757], [1.824, 8.88, 25.156], [7.102, 4.985, 19.403], [5.324, 8.878, 25.152], [3.636, 10.476, 19.541], [1.673, 4.198, 19.672], [8.678, 9.908, 17.824], [3.575, 2.481, 24.719], [1.912, 5.187, 21.486], [3.623, 1.318, 21.032], [8.642, 7.818, 21.143], [7.481, 2.395, 18.298], [3.577, 3.95, 23.328], [7.077, 3.949, 23.337], [6.919, 0.639, 17.552], [1.833, 6.437, 25.101], [0.136, 5.431, 19.534], [0.074, 3.953, 23.34], [7.074, 2.476, 24.723], [3.323, 5.23, 19.172], [6.934, 0.018, 19.603], [8.824, 6.436, 25.108], [3.6, 6.521, 20.985], [0.136, 1.386, 21.069], [3.483, 7.896, 19.17], [5.226, 0.062, 21.524], [9.389, 0.265, 13.353], [1.828, 3.629, 25.148], [7.078, 1.224, 23.137], [1.792, 9.246, 19.742], [3.583, 6.479, 23.142], [0.067, 1.227, 23.142], [4.92, 2.566, 20.232], [5.327, 5.068, 23.625], [0.072, 9.199, 23.343], [7.077, 6.477, 23.146], [9.312, 4.271, 15.882], [3.573, 9.198, 23.336], [8.822, 3.628, 25.156], [3.371, 6.704, 17.46], [1.109, 7.616, 15.386], [3.576, 7.73, 24.729], [5.281, 9.317, 19.87], [0.074, 7.732, 24.736], [8.824, 5.069, 23.632], [1.905, 2.47, 20.68], [5.326, 1.185, 25.088], [7.075, 7.729, 24.733], [3.573, 1.224, 23.137], [9.448, 2.742, 20.339], [7.077, 9.196, 23.338], [5.326, 6.434, 25.102], [-0.063, 6.742, 21.047], [0.073, 2.481, 24.726], [5.417, 6.53, 17.645], [5.326, 10.312, 23.619], [0.077, 6.479, 23.151], [8.822, 8.88, 25.16], [1.823, 10.316, 23.625], [5.322, 3.627, 25.149], [7.065, 6.356, 20.934], [1.885, 7.712, 21.162], [0.95, 3.236, 18.003], [8.792, 5.353, 21.548], [1.823, 1.189, 25.093], [8.823, 10.316, 23.626], [8.829, 9.354, 19.795], [1.828, 5.069, 23.626], [5.661, 9.228, 17.584], [8.821, 1.186, 25.1], [0.125, 0.165, 19.509], [5.291, 5.303, 21.502], [3.978, 6.746, 9.988], [5.672, 6.822, 11.546], [2.624, 6.166, 11.832], [0.019, 8.18, 19.524], [7.959, 5.876, 14.848], [1.842, 0.002, 21.469], [5.38, 3.804, 18.218], [1.724, 5.794, 14.324], [9.04, 4.186, 18.352], [3.634, 10.387, 16.413], [8.321, 9.181, 14.438], [5.427, 6.238, 14.589], [0.136, 1.945, 15.133], [7.188, 2.069, 20.915], [7.74, 0.67, 15.737], [4.186, 7.749, 13.366], [8.465, 2.324, 14.385], [3.815, 4.86, 16.406], [7.458, 7.589, 16.377], [1.363, 7.952, 13.24], [5.099, 1.44, 17.258], [0.812, 9.634, 15.393], [1.268, 3.945, 15.778], [5.301, 7.764, 21.08], [1.459, 6.357, 16.969], [7.11, 7.872, 19.15], [8.922, 0.166, 21.444], [1.098, 0.37, 13.511], [0.033, 0.561, 17.129], [-0.021, 5.535, 12.433]]}, "run_times": ["melt and quench of 2 cells with the learned potential PET-MAD, 64 runs (174 atoms): 2,395 to 6,739 s each on 4 vCPUs (AMD EPYC, Intel Xeon).", "r²SCAN relaxation, 128 runs (174 atoms): 139 to 1,175 s each on 16 vCPUs (AMD EPYC, Intel Xeon).", "HSE06 single point, 4 runs (174 atoms): 492 to 1,382 s each on 16 vCPUs (AMD EPYC, Intel Xeon)."]}